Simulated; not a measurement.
{"formula": "ThBr3Cl", "space_group": "C2/m", "property": "Bader charges", "method": {"name": "r²SCAN+rVV10, with Bader's analysis of the density", "program": "our DFT code", "known_error": "In our tests on over 100 crystals, our DFT code's and VASP's mean charges of an element differed by 0.01 e in the median, and by about 0.3 e at most, in perchlorates, where our DFT code's match a calculation with all the electrons."}, "notes": ["A Bader charge is not an oxidation state: in a salt it's usually smaller, and in an alloy it also counts how the atoms share the space.", "Our own script averages the atoms' charges, and gives any maximum of the density on a bond between two like atoms of a non-metal or metalloid to those atoms.", "The values leave out spin–orbit coupling.", "The remaining notes are on the crystal's structure and ground state.", "The gap of a halide in r²SCAN+rVV10 is typically 25 to 35% too narrow, by our tests."], "caution": "The crystal's structure or ground state is in some doubt; see the notes after the results.", "structure": {"cell": {"a": 11.521, "b": 8.921, "c": 6.443, "beta": 106.78}, "sites": [["Th", "4i", 0.1962, 0, 0.4321], ["Br", "4i", 0.075, 0, 0.7845], ["Br", "8j", 0.1426, 0.2994, 0.2454], ["Cl", "4i", 0.3643, 0, 0.2481]], "relaxed_in": "r²SCAN+rVV10", "starting_structure": "a calculated one, made by putting other elements into a structure from the Materials Project or the Crystallography Open Database and relaxing it with the learned potential PET-OMat"}, "values": {"mean_charges_e": {"Th": 2.49, "Br": -0.62, "Cl": -0.62}, "mean_basin_volumes_Å3": {"Th": 20.8, "Br": 35.1, "Cl": 32.2}}, "ground_state": {"method": "r²SCAN+rVV10", "program": "our DFT code", "energy_above_hull_meV_per_atom": 46, "magnetic_order": "none"}, "notes_on_the_results": {"notes": ["The remaining notes are on the crystal's structure and ground state.", "The crystal's relaxation moved far from the starting structure."]}, "run_times": {"this_property": ["Our DFT code, r²SCAN+rVV10 single point with Bader charges (10 atoms, 147 k-points): 9 s on 16 vCPUs (Intel Xeon)."]}}